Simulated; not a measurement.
{"formula": "RbLaPuCl6", "space_group": "P-31c", "property": "effective masses", "method": {"name": "r²SCAN+rVV10 without spin–orbit coupling or phonons, as the bare bands' conductivity masses, averaged over each edge's carriers at 300 K", "program": "The DFT code and BoltzTraP2 26.3.1"}, "notes": ["A carrier's mass is the harmonic mean over directions.", "The distance to the next band is the least at one k-point, among the states within 0.1 eV of the edge.", "A density-of-states mass is that of one band with both spins which would hold as many carriers.", "The moments are held in their order, which a real crystal may have lost at 300 K. Another order, even of nearly the same energy, can halve or double a heavy mass.", "Values are capped at 50 mₑ. A heavier mass is only rough, and the interpolation's noise can make it far too light.", "In reality an actinide's 5f bands are much changed by spin–orbit coupling and by correlation, which are left out, so the figures for any edge that is made of them are only a rough guide.", "Coordinates of k are in the reciprocal axes of the conventional cell.", "The remaining notes are on the crystal's structure and ground state.", "A partly filled 5f shell has several states in r²SCAN, and a calculation can end in one that is up to 0.1 eV per atom above the lowest, with another gap and another ranking of the magnetic orders.", "r²SCAN puts the filled 5f levels of plutonium too high and the empty ones too low, so the real gap may be much wider than r²SCAN's, as it was by 1.5 to 2 eV in our tests of three dioxides.", "The ground state's two gaps alone don't show whether spin–orbit coupling has inverted the bands.", "With spin–orbit coupling a gap in r²SCAN+rVV10 is usually too narrow, unless the bands are inverted, so it needn't be nearer the real one than the gap without.", "r²SCAN+rVV10 can choose the wrong magnetic order, or give one to a crystal that really has none."], "caution": "Some of these results are doubtful; see the notes after them.", "values": {"electron_mass_mₑ": "over 50", "electron_masses_by_direction_mₑ": {"in the ab plane": 39, "along c": "over 50"}, "electron_density_of_states_mass_mₑ": 19, "effective_density_of_conduction_states_at_300_K_per_cm3": 2e+21, "conduction_bottom_at": "near k = (0.25, 0.24, 0.47)", "distance_to_the_next_conduction_band_of_its_spin_eV": 0.0, "distance_to_the_conduction_bottom_of_the_other_spin_eV": 0.12, "hole_mass_mₑ": "over 50", "hole_masses_by_direction_mₑ": {"in the ab plane": "over 50", "along c": "over 50"}, "hole_density_of_states_mass_mₑ": 25, "effective_density_of_valence_states_at_300_K_per_cm3": 3.1e+21, "valence_top_at": "M", "distance_to_the_next_valence_band_of_its_spin_eV": 0.0, "distance_to_the_valence_top_of_the_other_spin_eV": "over 3"}, "structure": {"cell": {"a": 7.439, "c": 13.037}, "sites": [["Rb", "2b", 0, 0, 0], ["La", "2c", "1/3", "2/3", 0.25], ["Pu", "2d", "2/3", "1/3", 0.25], ["Cl", "12i", 0.0023, 0.3712, 0.131]], "relaxed_in": "r²SCAN+rVV10", "starting_structure": "a calculated one from the Alexandria database"}, "ground_state": {"method": "r²SCAN+rVV10", "program": "dft", "energy_above_hull_meV_per_atom": 101, "magnetic_order": "ferromagnetic", "kind_of_order_is_decided_in_this_method": false}, "notes_on_the_results": {"notes": ["The conduction band comes within 0.02 eV of its bottom at M too.", "Electrons, whose edge lies at a point near k = (0.25, 0.24, 0.47): 38.8 mₑ in the ab plane and 130 along c, with a harmonic mean of 51. Their band comes within 0.02 eV of that edge at M, where the gap counts as direct. Their density-of-states mass, that of one band with both spins which would hold as many carriers as all their valleys do, is 18.8 mₑ. At the edge's own wavevector, the next band of its spin lies 0.02 eV higher. Among the states within 0.1 eV of the edge, that vertical distance falls to zero. The other spin's edge lies about 0.12 eV higher.", "Holes, whose edge lies at M: 97 mₑ in the ab plane and 790 along c, with a harmonic mean of 140. Their density-of-states mass, that of one band with both spins which would hold as many carriers as all their valleys do, is 24.8 mₑ. At the edge's own wavevector, the next band of its spin lies 0.01 eV lower. Among the states within 0.1 eV of the edge, that vertical distance falls to zero. The other spin's edge lies about 5.09 eV lower.", "The gap of these bands, 0.57 eV, is well under HSE06's, 1.67, so their edges may be other states than the real ones, or have other shapes.", "A check of the slopes at some points suggests that the interpolation makes the electrons about 10% too heavy.", "The remaining notes are on the crystal's structure and ground state.", "The ground state's moments on plutonium are the spins alone, without the orbital moments that spin–orbit coupling brings. The real moments on plutonium, and their order, may be quite different, or they may vanish.", "The magnetic order is undecided, since the lowest states are too close to rank with confidence. The spins lie 7.4 Å or more apart and hardly couple, so they would be paramagnetic at all but the lowest temperatures."], "on_the_method": {"known_error": "We have no test on magnets or on bands as narrow as its electrons' and holes', whose masses depend strongly on the functional, and whose real carriers often hop as small polarons."}}, "run_times": {"this_property": ["r²SCAN+rVV10 single point with band energies, 5 runs (18 atoms, 75 k-points, spin-polarised): from 61 s (bands at 24 k-points) to 4.9 min (bands at 320 k-points) on 16 vCPUs, summing to 10 min.", "BoltzTraP2, band interpolation and Boltzmann transport (18 atoms, 42 bands, 27 irreducible k-points): 10 s on 4 vCPUs (AMD EPYC).", "Together these used 2.8 vCPU-hours."]}}